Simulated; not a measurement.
{"formula": "Sr6GaN5", "space_group": "P6_3/mcm", "property": "core-level shift in X-ray photoemission", "of": {"line": "Sr 3d", "reference": "strontium, in space group 225"}, "method": {"name": "r²SCAN without spin–orbit coupling, with a core electron taken out of one atom in a supercell of 72 atoms, and the valence electrons relaxed (ΔSCF). Our own script subtracts the reference crystal's result", "program": "VASP 6.6.1, with our DFT code and pydefect 0.10.1 for a charged supercell's images", "known_error": "In our tests on 31 lines of mostly covalent crystals with a gap and no oxygen or halogen, it missed the measured shifts by 0.3 eV on average, usually too high, and by about 0.9 in diamond, AlN and ZnS, while in ionic oxides most shifts were about 1 eV too high."}, "notes": ["The hole leaves the supercell charged. The screening part includes a correction of +0.33 eV for its periodic images, with the electrons' permittivity of 4.9 to 5.6 that our DFT code gives in r²SCAN.", "Counted from the valence band's top, as the known error's measurements of such crystals are too, a shift tells as much of that top as of the atom's charge. Counted from the Fermi level, as most spectra are, the line would lie higher by up to that top's real distance from the conduction band. The top is r²SCAN's, whose error differs between kinds of state, so a small shift between two crystals with unlike tops may be the functional's.", "A positive shift is a higher binding energy than the reference's. The initial-state part is from the level's depth in the ground state, and the screening part is positive where the hole is screened less well than in the reference. Satellites, vibrations and surfaces are left out.", "The level's depth is from the crystal's own cell, and the screening part from two runs of the supercell with the same settings, with the hole and without. There the hole's atom is a species of its own, and the others may have softer PAW files.", "The reference was calculated at its measured structure."], "structure": {"cell": {"a": 6.671, "c": 12.989}, "sites": [["Sr", "12k", 0.4077, 0, 0.1241], ["Ga", "2a", 0, 0, 0.25], ["N", "4d", "1/3", "2/3", 0], ["N", "6g", 0.7161, 0, 0.25]], "relaxed_in": "r²SCAN", "starting_structure": "a measured one from the Crystallography Open Database"}, "values": {"binding_energy_from_the_valence_band_top_eV": 132.08, "binding_energy_shift_eV": -2.12, "initial_state_part_eV": -3.07, "screening_part_eV": 0.95, "counted_from": "the valence band's top", "reference_counted_from": "the Fermi level"}, "ground_state": {"method": "r²SCAN", "program": "our DFT code", "energy_above_hull_meV_per_atom": 0, "magnetic_order": "none"}, "notes_on_the_results": {"notes": ["The remaining notes are on the crystal's structure and ground state.", "At its size, the gap in r²SCAN is typically 20 to 40% too narrow, by our tests, and can be under half the real one."]}, "run_times": {"this_property": ["Our DFT code, r²SCAN DFPT permittivity and Born charges with their ground state (24 atoms, 81 k-points, 192-point k-mesh for the density and further k-points of its own for the field's response): 82 s on 16 vCPUs (AMD EPYC).", "pydefect, image-charge correction: 2 s on 4 vCPUs (AMD EPYC).", "Its runs, timed or not, include those on its reference."]}}